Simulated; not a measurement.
{"formula": "Ni2VS3", "space_group": "P2_1/m", "property": "orbital make-up of the electronic states", "method": {"name": "r²SCAN+rVV10, with Löwdin's projections of the states", "program": "our DFT code", "known_error": "In our tests on 61 crystals, our DFT code and VASP agreed within 0.05 eV on a centre and 1 point on a share nine times in ten, but another choice of orbitals often changes a share by 10 to 60% of itself, and typically moves a centre by 0.1 eV, or by 0.3 for an early metal's d and 0.7 for a metal's p."}, "notes": ["Our DFT code projects the states on free atoms' orbitals, made orthogonal by Löwdin's method, and our own script averages over energy, so counts and shares are approximate.", "A shell's centre is the mean energy of the middle 80% of its filled states, over all its element's atoms, and its marks are the means around their 10% and 90% points. Its count includes its share of the bonds, so a formally empty shell has one too.", "Energies are from the Fermi level, and states are counted down to −12 eV, or −17 for V 3d and S 3p. A shell may have gaps between its marks, so its centre is a mean and needn't be a level. Weight in a distant band can pull a mark far out, and the centre too.", "Densities of states are of both spins, and are converged to about 5%, except beside narrow peaks and in dips. Those at the Fermi level are averaged over about 0.1 eV, so beside a steep edge they take in its tail.", "The rest of the states lies in shells that aren't named, such as most elements' outer s, or in no orbital, as between the atoms. Most metals' empty p shells aren't projected on, so their neighbours' counts and shares take in part of that weight.", "The remaining notes are on the crystal's structure and ground state.", "Without a U, r²SCAN+rVV10 can turn an insulating sulfide or selenide with moments into a metal, as r²SCAN did GaV₄S₈ in our tests, though most such metals had no gap in HSE06 either."], "caution": "The crystal's structure or ground state is in some doubt; see the notes after the results.", "values": {"filled_shells": {"Ni 3d": {"electrons_per_atom": 8.7, "centre_eV": -2.23, "lower_mark_eV": -4.7, "upper_mark_eV": -0.7}, "V 3d": {"electrons_per_atom": 3.9, "centre_eV": -2.61, "lower_mark_eV": -6.6, "upper_mark_eV": -0.5}, "S 3p": {"electrons_per_atom": 4.5, "centre_eV": -4.38, "lower_mark_eV": -6.3, "upper_mark_eV": -1.2}}, "states_at_the_fermi_level_per_eV_per_atom": 0.46, "mean_states_per_eV_per_atom_in_ranges_from_the_fermi_level": {"−1.5 to 0 eV": 1.02, "−0.3 to 0 eV": 0.68, "0 to 0.3 eV": 0.34, "0 to 1.5 eV": 0.55}, "shares_at_the_fermi_level_percent": {"Ni 3d": 50, "S 3p": 32, "V 3d": 15, "the rest": 3}, "states_at_the_fermi_level_per_eV_per_atom_of_its_element": {"Ni 3d": 0.69, "V 3d": 0.41, "S 3p": 0.3}}, "structure": {"cell": {"a": 6.41, "b": 3.385, "c": 9.054, "beta": 100.91}, "sites": [["Ni", "2e", 0.0749, 0.25, 0.423], ["Ni", "2e", 0.6008, 0.25, 0.0854], ["V", "2e", 0.2206, 0.25, 0.7086], ["S", "2e", 0.5583, 0.25, 0.8308], ["S", "2e", 0.7273, 0.25, 0.4823], ["S", "2e", 0.949, 0.25, 0.1761]], "relaxed_in": "r²SCAN+rVV10", "starting_structure": "a calculated one from the Alexandria database"}, "ground_state": {"method": "r²SCAN+rVV10", "program": "our DFT code", "energy_above_hull_meV_per_atom": 113, "magnetic_order": "ferrimagnetic", "kind_of_order_is_decided_in_this_method": false}, "notes_on_the_results": {"notes": ["Within 1.5 eV of the Fermi level the density of states, per eV and atom and averaged over about 0.1 eV, is highest (1.32) at −1.00 eV. Within 1.5 eV of the Fermi level it is lowest (0.32) at +0.20 eV.", "The remaining notes are on the crystal's structure and ground state.", "DFT often gives a metal weak moments that the real one lacks, so this one's may not be real."]}, "run_times": {"this_property": ["Our DFT code, r²SCAN+rVV10 single point with density of states (12 atoms, 264 k-points, 1,672-point k-mesh for the density of states, spin-polarised): 2.2 min on 16 vCPUs (AMD EPYC)."]}}